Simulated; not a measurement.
{"what": "Modifying a surface, as before an etch: added HBr, on bare α-MoO₃(010)", "coverage": "14 HBr molecules in the cell, which is 10.8 per nm², or 14/9 for each (1×1) cell of the unreconstructed face", "series": "The coverage changes, through 1, 2, 4, 7, 9 and 14 in the cell.", "method": "Plane-wave PAW DFT in our DFT code, with a smooth cutoff centred on 570 eV, a Γ-centred 2×2 mesh, a dipole correction, and Gaussian smearing of 0.02 eV, extrapolated to zero. Slabs and gases were relaxed in r²SCAN+rVV10. RPBE, rev-vdW-DF2 and HSE06 are single points on the r²SCAN+rVV10 structures and lattice, and of those only rev-vdW-DF2 has dispersion. The cell keeps the untreated lattice, so a modified layer can be strained. Energies have no zero-point, thermal or spin–orbit terms, and none is a barrier. Each slab's energy had a search for lower electronic states, spin-polarised ones included (a lighter one in HSE06). Each gas is the lowest of a few shapes, in each functional's own lowest spin, which needn't be the measured ground state.", "starting_surface": "Mo₁₈O₅₄, over 129.2 Å². The slab was cut from the bulk crystal, with one double layer of octahedra, of which the lower Mo and two in three of their O are held. The face's indices are those of the setting Pbnm. The slab is one sheet, which is too thin for a step that removes Mo.", "search": "Basin hopping with short anneals, on the learned potentials PET-MAD-XS and PET-MAD-S (1.6), which have no spin, tried 8,194 structures, with the added atoms on the surface, in its bonds and beneath it. From the lowest, 200 more were tried on another learned potential. In at least one round the lowest there didn't count, as part of its layer had come off or stood too high. The lowest structures with other added elements were also tried here, first on a learned potential. The surface's own atoms could move, but none was added or lost. A structure didn't count if a molecule had come off (but for a hydride that hydrogen bonds hold), if two like added atoms had bonded, if one lay among the held atoms, or if it stood over 6 Å above the starting top. As that limit had refused lower structures here, a last search of 4,095 more, and then on the other potential, allowed 9 Å. DFT calculated 25 of them and relaxed 23, with PET-MAD-S choosing the optimiser's steps. The lowest in this cell needn't be the real surface's form, nor one that it can reach.", "known_errors": "This surface's values haven't been checked against measurements. On elemental metals, r²SCAN+rVV10 overbound 14 measured adatoms by a mean 12% of their bonds (0.41 eV), and RPBE erred by 5%. Against nine measured enthalpies of reactions among main-group gases, the bare electronic energies were off by a mean 2% (0.16 eV) in r²SCAN+rVV10, 8% in RPBE, 5% in rev-vdW-DF2 and 2% in HSE06. Against four of tungsten's fluorides, which also lack spin–orbit coupling, r²SCAN+rVV10 overbound by a mean 7% (0.9 eV). Removal energies haven't been checked against measurements, and aren't etch rates. They can jump by several eV between coverages, with how well the hole heals. Of about 1,600 whose remaining atoms another calculation also reached, a fifth were over 10% lower with the rest in its lowest known form. RPBE's removal energies can be far below the others'. In one test each on Si, TiN and HfO₂, relaxing the slabs in RPBE at its own volume raised them by 1, 5 and 19% (up to 0.65 eV), which closed under a fifth of that difference. A second search, twice as hard and from another seed, ended over 0.05 eV a cell above or below the first in 3 of 78 plain overlayers, and in 33 of 76 rebuilt layers. Those 33 differed by a median 3% of the mean reaction energy (0.04 eV), and four by over 10%. On the same structures and one k-point, VASP differed from our DFT code by a mean 0.7% in both 173 reaction energies (0.01 eV) and 100 removal energies (0.03 eV). Lower structures can still have been missed. A rebuilt layer's shift of levels depends on the structure that its search ended in, which all the methods share. In 76 such layers a second search moved it by a mean 22% (0.24 eV) in r²SCAN+rVV10, and by up to 2 eV, with a change of sign. It moved 78 plain overlayers' shifts by a mean 4%, and seven of those by 0.05 to 0.5 eV.", "lowest_structure_in_r²SCAN+rVV10": "Back bonds broken in the cell: 9. Added atoms that lie beneath a neighbour, other than H on N, O or a halogen: 3. Atoms other than H, N, O, S and halogens that lie over 1.2 Å from the starting places that they best match: 3 Mo (up to 7.7 Å; 3 lifted by over 1.5 Å, and at most 7.6). Still whole: 0 of the 14 HBr. Formed, and still on the surface: 4 H₂O (1 bonded to an atom of the surface) and 1 H₃O⁺.", "reaction_energies_eV (negative is downhill)": [{"reaction": "HBr(g) → HBr(surface, split or whole)", "mean_from_the_starting_surface": {"r²SCAN+rVV10": -0.51, "RPBE": -0.15, "rev-vdW-DF2": -0.46, "HSE06": -0.32}, "methods_on_its_sign": "they agree", "mean_from_9_to_14_in_the_cell": {"r²SCAN+rVV10": -0.49, "RPBE": -0.23, "rev-vdW-DF2": -0.42, "HSE06": -0.38}}], "taking_off_an_atom": {"about": "The energy to take one atom of the surface into the gas, alone or with ligands from within 5 Å. PET-MAD-S ranked up to 12 unlike atoms that have enough within that reach, mostly with only their own and the nearest others, and DFT relaxed what the easiest of those left behind. That had no further search, so each value is an upper bound on its reaction's energy in this cell. A lone atom was taken from a modified site. Bonds and moves are net changes, since a like atom can drop into the hole. Only these products were tried.", "gave_no_value": ["H₂O"]}, "the_modified_layer": {"about": "All in r²SCAN+rVV10, as means over each group. For the surface's own atoms, two numbers are the values before and after the modification. Bonds are judged by distance. A back bond joins two of the starting surface's atoms, other than H and terminal groups, and counts as broken once it's 25% longer or another atom has gone into it. ICOHP (more negative for a stronger covalent bond, and not a bond energy) and the bond order ICOBI come from our DFT code's own, still provisional projection, and compare only between bonds of the same elements. Bader's charges are left out where their basins are in doubt. Löwdin's depend on the projection, and show only trends.", "added_atoms": [{"atoms": "10 Br, bonded to 1 Mo", "height_over_those_Å": 1.35, "Bader_charge_e": -0.36, "Löwdin_charge_e": -0.17, "Br–Mo": {"length_Å": 2.443, "range_Å": [2.36, 2.62], "ICOHP_eV": -4.16, "ICOBI": 0.9}}, {"atoms": "2 Br, bonded to 1 Mo, with at least one of those over 0.6 Å above it", "height_over_those_Å": -1.52, "Bader_charge_e": -0.4, "Löwdin_charge_e": -0.22, "Br–Mo": {"length_Å": 2.492, "ICOHP_eV": -3.54, "ICOBI": 0.78}}, {"atoms": "1 Br, bonded to 2 Mo, with at least one of those over 0.6 Å above it", "height_over_those_Å": -0.29, "Bader_charge_e": -0.59, "Löwdin_charge_e": -0.44, "Br–Mo": {"length_Å": 2.83, "ICOHP_eV": -1.78, "ICOBI": 0.32}}, {"atoms": "1 Br, held by hydrogen bonds alone", "Bader_charge_e": -0.64, "Löwdin_charge_e": -0.49}, {"atoms": "14 H, bonded to 1 O", "height_over_those_Å": 0.04, "Bader_charge_e": 0.64, "Löwdin_charge_e": 0.4, "H–O": {"length_Å": 1.004, "range_Å": [0.97, 1.09], "ICOHP_eV": -8.62, "ICOBI": 0.68}}], "lowest_and_highest_added_atom_over_the_starting_top_Å": [-1.84, 7.78], "mean_distance_to_the_nearest_like_added_atom_Å": {"H": 1.67, "Br": 3.54}, "the_surface's_atoms": [{"atoms": "3 Mo, bonded to 1 Br of the added atoms", "rise_Å": -0.12, "Bader_charge_e": [2.8, 2.66], "change_of_Löwdin_charge_e": -0.14, "back_bonds_an_atom": {"before": 4.0, "kept": 4.0, "new": {"O": 1.0}}, "kept_back_bonds": {"to": "O", "length_Å": [1.952, 1.903], "ICOHP_eV": [-5.58, -6.72], "ICOBI": [0.773, 0.987]}}, {"atoms": "1 lifted Mo, bonded to 3 Br of the added atoms", "rise_Å": 5.72, "Bader_charge_e": [2.8, 2.46], "change_of_Löwdin_charge_e": -0.3, "back_bonds_an_atom": {"before": 4.0, "kept": 2.0, "broken": 2.0}, "kept_back_bonds": {"to": "O", "length_Å": [1.965, 1.718], "ICOHP_eV": [-5.96, -9.75], "ICOBI": [0.861, 1.62]}}, {"atoms": "2 lifted Mo, bonded to 4 Br of the added atoms", "rise_Å": 5.49, "Bader_charge_e": [2.8, 2.23], "change_of_Löwdin_charge_e": -0.51, "back_bonds_an_atom": {"before": 4.0, "kept": 0.5, "broken": 3.5}, "kept_back_bonds": {"to": "O", "length_Å": [2.18, 2.325], "ICOHP_eV": [-2.73, -1.89], "ICOBI": [0.293, 0.195]}}, {"atoms": "3 O, bonded to 1 H of the added atoms", "rise_Å": -0.05, "Bader_charge_e": [-1.13, -1.16], "change_of_Löwdin_charge_e": 0.05, "back_bonds_an_atom": {"before": 2.0, "kept": 1.0, "broken": 1.0, "new": {"Mo": 1.0}}, "kept_back_bonds": {"to": "Mo", "length_Å": [1.939, 1.895], "ICOHP_eV": [-5.21, -5.95], "ICOBI": [0.685, 0.843]}}, {"atoms": "2 O, bonded to 2 H of the added atoms", "rise_Å": -0.1, "Bader_charge_e": [-0.83, -1.19], "change_of_Löwdin_charge_e": -0.15, "back_bonds_an_atom": {"before": 1.0, "kept": 0.0, "broken": 1.0}}, {"atoms": "2 lifted O, bonded to 2 H of the added atoms", "rise_Å": 2.38, "Bader_charge_e": [-0.7, -1.21], "change_of_Löwdin_charge_e": -0.32}, {"atoms": "1 lifted O, bonded to 3 H of the added atoms", "rise_Å": 1.94, "Bader_charge_e": [-0.7, -1.23], "change_of_Löwdin_charge_e": -0.17}], "broken_back_bonds_in_the_cell": 9, "held_by_hydrogen_bonds_alone": {"H₂O": 3, "H₃O⁺": 1, "Br⁻": 1}}, "levels_eV": {"about": "The edges are the highest filled and lowest empty levels on the mesh, from the vacuum over the top face. The whole slab's are often states of its untreated back, so the upper half's take only levels with a third or more of their weight above about the starting slab's middle, and can jump by 1 eV or more as a level crosses that share. They are a thin slab's, which may be surface states, and aren't the bulk's ionisation energy or electron affinity.", "edges": {"r²SCAN+rVV10": {"before": {"whole_slab": [-8.9, -6.58], "upper_half": [-8.9, -6.58]}, "after": {"whole_slab": [-7.16, -6.21], "upper_half": [-7.16, -6.21]}}, "HSE06": {"before": {"whole_slab": [-9.62, -6.35], "upper_half": [-9.62, -6.35]}, "after": {"whole_slab": [-7.58, -6.09], "upper_half": [-7.58, -6.09]}}}, "rise_of_the_vacuum_level_over_the_held_atoms'_potential": {"r²SCAN+rVV10": -0.74, "RPBE": -0.72, "rev-vdW-DF2": -0.82, "HSE06": -0.7}}, "other_structures": {"others_that_r²SCAN+rVV10_relaxed_to_within_0.01_to_0.2_eV_a_cell": 2, "some_with_other_sites_or_bonds (which needn't be the next lowest)": [{"r²SCAN+rVV10_energy_above_this_one_eV_a_cell": 0.64, "added_atoms": "10 H bonded to 1 O; 6 Br bonded to 1 Mo; 4 Br bonded to 1 H; 4 H bonded to 1 Br; 3 Br bonded to 1 Mo, with at least one of those over 0.6 Å above it; 1 Br held by hydrogen bonds alone. Broken bonds of the surface's own: 9."}]}, "structure": {"about": "Relaxed in r²SCAN+rVV10, in Cartesian Å, and without its 9 deepest atoms.", "cell": [[11.036, 0.0, 0.0], [0.0, 11.71, 0.0], [0.0, 0.0, 26.0]], "added": ["Br 2.33 1.54 16.00", "Br 4.59 10.86 14.22", "Br 10.44 1.32 14.16", "Br 3.61 3.77 13.61", "Br 1.43 9.82 12.69", "Br 2.55 6.74 12.14", "Br 0.64 3.53 11.85", "H 10.68 0.06 11.72", "H 10.77 1.37 10.93", "Br 4.60 9.50 10.84", "H 3.98 1.97 10.58", "H 1.26 0.10 10.52", "Br 5.65 6.15 10.50", "H 2.42 10.96 9.81", "H 2.69 2.58 9.66", "H 4.15 3.22 9.47", "Br 1.65 8.58 9.21", "Br 8.33 7.84 8.84", "Br 8.31 3.83 8.83", "Br 8.18 11.68 8.81", "Br 1.12 2.64 8.27", "H 1.01 0.52 7.92", "H 0.28 11.19 7.05", "H 2.06 11.45 6.67", "H 2.28 3.30 6.63", "H 0.30 6.53 6.48", "H 1.28 5.31 6.39", "H 2.12 7.07 6.38"], "others": ["O 0.78 4.10 14.98", "Mo 1.39 2.82 14.14", "O 2.33 1.05 12.96", "Mo 3.36 11.55 12.28", "O 4.51 0.79 11.44", "O 10.81 0.40 10.82", "O 2.27 0.02 10.39", "O 3.55 2.80 10.16", "Mo 3.43 7.04 9.96", "O 2.81 5.72 9.17", "O 4.43 7.77 8.22", "O 4.52 0.17 8.20", "O 4.71 3.91 8.18", "O 1.09 11.30 7.58", "O 1.15 6.18 6.79", "Mo 4.60 0.31 6.52", "Mo 4.60 8.06 6.50", "Mo 4.67 4.16 6.50", "O 8.23 5.91 6.47", "Mo 8.34 8.08 6.46", "Mo 8.37 4.18 6.45", "Mo 8.30 0.29 6.44", "O 8.24 2.02 6.42", "O 4.67 9.78 6.42", "O 8.22 9.80 6.41", "O 4.64 5.89 6.34", "O 4.66 2.03 6.27", "O 6.44 7.75 6.05", "O 10.00 7.80 6.02", "O 9.97 11.69 6.02", "O 2.82 3.88 6.02", "O 10.02 3.96 6.01", "O 6.44 11.68 5.99", "O 2.82 7.78 5.97", "O 6.47 3.88 5.97", "O 2.86 11.65 5.95", "O 8.24 7.81 4.29", "O 8.26 3.92 4.29", "O 8.25 0.02 4.28", "O 4.63 7.82 4.25", "O 4.62 3.92 4.21", "O 4.63 11.71 4.17", "O 0.89 11.67 4.05", "O 0.90 3.87 4.05", "O 0.90 7.75 4.04", "O 2.75 1.87 3.88", "O 2.75 5.77 3.88", "O 2.75 9.67 3.88", "O 6.43 1.87 3.88", "O 6.43 5.77 3.88", "O 6.43 9.67 3.88", "O 10.11 1.87 3.88", "O 10.11 5.77 3.88", "O 10.11 9.67 3.88", "Mo 2.75 3.60 3.66", "Mo 2.75 7.51 3.66", "Mo 2.75 11.41 3.66", "Mo 6.43 3.60 3.66", "Mo 6.43 7.51 3.66", "Mo 6.43 11.41 3.66", "Mo 10.11 3.60 3.66", "Mo 10.11 7.51 3.66", "Mo 10.11 11.41 3.66"]}, "run_times": ["r²SCAN+rVV10 relaxation of the starting surface in our DFT code, with other functionals' single points (72 atoms): 564 s on 16 vCPUs (AMD EPYC).", "r²SCAN+rVV10 relaxations of a gas in our DFT code, with other functionals' single points (2 atoms): 320 s on 8 vCPUs (AMD EPYC).", "relaxations with the treatment undone, on the learned potential PET-MAD-S (1.6): 23 s on 16 vCPUs (AMD EPYC 9755).", "HSE06 single points in our DFT code, from r²SCAN+rVV10's states (72 atoms): 723 s on 32 vCPUs (AMD EPYC 9755).", "basin hopping on the learned potentials PET-MAD-XS and PET-MAD-S (1.6), 3 runs (100 atoms): 2,699 to 4,214 s each on 16 vCPUs (AMD EPYC, Intel Xeon).", "random changes to structures, with no calculation, 3 runs: 5 to 9 s each on 4 vCPUs (AMD EPYC, Intel Xeon).", "relaxations with a learned potential, and not DFT, 5 runs (100 atoms): 3 to 54 s each on one shared H100.", "r²SCAN+rVV10 relaxations of a coverage's candidates in our DFT code, with other functionals' single points, 3 runs (100 atoms): 208 to 4,067 s each on 16 vCPUs (AMD EPYC, AMD EPYC 9755, Intel Xeon 6975P-C).", "a look for atoms to remove, on the learned potential PET-MAD-S (1.6): 89 s on 16 vCPUs (AMD EPYC 9755).", "r²SCAN+rVV10 relaxations of the surfaces that products leave behind, in our DFT code, with other functionals' single points (97 atoms): 1,454 s on 16 vCPUs (Intel Xeon 6975P-C).", "HSE06 single points in our DFT code, from r²SCAN+rVV10's states (100 atoms): 48 s on one H100."]}